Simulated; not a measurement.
{"formula": "DyAs", "space_group": "Fm-3m", "property": "relaxed structure and ground state", "method": {"name": "revPBE+D3", "program": "our DFT code", "in_general": "The crystal is relaxed with density functional theory in our DFT code, a plane-wave PAW code, using revPBE+D3, with spin. That is revPBE, a GGA functional, with the D3(BJ) correction for dispersion forces. DFT starts from a learned potential's guess (PET-MAD or PET-OMat) where that lies near the starting structure, and from the starting structure too where the guess goes far. A few collinear magnetic orders are tried wherever a moment survives, and the relaxation keeps the starting symmetry unless such an order lowers it. All this is at 0 K, for perfectly ordered crystals, without zero-point energy, spin–orbit coupling or a Hubbard U.", "caveats": ["Holding 4f in the core can leave false steps in formation energy against La and Lu, which keep it in the valence. We haven't measured them in revPBE+D3. A frozen 4f shell overstates the lanthanides' contraction. In our r²SCAN tests against measured cells, insulators' volumes were typically 2% too large with Pr or Nd and 1 to 2% too small with Dy to Tm, against 0.5% too large with Y, La or Lu.", "Our PAW files hold the 4f electrons of Dy in the core, as those of a trivalent ion, so its 4f moments and levels are left out unless a method treats that shell by name."]}, "notes": ["Dy is calculated as trivalent, with its 4f electrons held in the core, so their moment and levels are left out. Its PAW file is pslibrary's, regenerated by Quantum ESPRESSO 7.5's atomic code with an added f projector that was set by agreement with VASP.", "Holding 4f in the core can leave false steps in formation energy against La and Lu, which keep it in the valence. We haven't measured them in revPBE+D3. A frozen 4f shell overstates the lanthanides' contraction. In our r²SCAN tests against measured cells, insulators' volumes were typically 2% too large with Pr or Nd and 1 to 2% too small with Dy to Tm, against 0.5% too large with Y, La or Lu."], "values": {"volume_Å3_per_atom": 23.36, "density_g_per_cm3": 8.44, "formation_energy_eV_per_atom": -1.587, "band_gap_eV": 0.0, "magnetic_order_without_4f_moments": "none"}, "structure": {"cell": {"a": 5.717}, "sites": [["Dy", "4a", 0, 0, 0], ["As", "4b", 0.5, 0.5, 0.5]], "relaxed_in": "revPBE+D3", "starting_structure": "a measured one from the Crystallography Open Database", "before_relaxation": {"space_group": "Fm-3m", "cell": {"a": 5.78}, "sites": [["Dy", "4a", 0, 0, 0], ["As", "4b", 0.5, 0.5, 0.5]]}}, "measured": ["Measured at an unlisted temperature: a = 5.780 Å (Wyckoff, Crystal Structures, volume 1, 1963; COD 9008623). The relaxed volume is 3.2% smaller."], "notes_on_the_results": {"notes": ["Relaxed DyAs: space group Fm-3m, 2 atoms in the primitive cell, 23.36 Å³ per atom, 8.44 g/cm³", "Neighbours: Dy has 6 As at 2.86 Å [DyAs₆ octahedron]. As has 6 Dy at 2.86 Å.", "Formation energy: −1.587 eV per atom, from hcp Dy (space group P6_3/mmc) and grey As (space group R-3m).", "Magnetism: no moments. No lower state came from starting with parallel spins. Dy's 4f moment is left out, since its 4f electrons are held in the core.", "Band gap (revPBE+D3): none, so it is a metal. Its electrons could fill whole bands, but these overlap the next by at least 1.17 eV. The density of states at the Fermi level, averaged over about 0.1 eV, is 0.11 per eV per atom."]}, "run_times": {"this_calculation": ["Our DFT code, revPBE+D3 single point, 4 runs (2 atoms): from 1 s (11×11×11 k-mesh, light settings) to 6 s (11×11×11 k-mesh, spin-polarised, light settings) on 4 vCPUs (Intel Xeon), summing to 12 s.", "Our DFT code, revPBE+D3 relaxation, 2 runs (2 atoms): 10 s (12×12×12 k-mesh, 7 steps) and 10 s (17×17×17 k-mesh, 4 steps) on 4 vCPUs (Intel Xeon).", "Our DFT code, revPBE+D3 single point with band energies (2 atoms, 1,024 k-points, bands at 145 k-points): 4 s on 4 vCPUs (Intel Xeon).", "s-dftd3, D3 dispersion energies at several volumes (2 atoms): 1 s on 4 vCPUs (Intel Xeon).", "Together these used 2.5 vCPU-minutes."]}}